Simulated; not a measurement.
{"formula": "AlSiP3", "space_group": "Pnma", "property": "surface energy and band edges", "of": {"face": "(1 0 0)", "termination": "3 P, with Al2Si2 at 0.65 Å beneath it as cut"}, "method": {"name": "r²SCAN on a slab, with HSE06 for the band edges that are marked so", "program": "dft", "known_error": "In our tests on ten faces, ionisation energies were on average 0.4 eV off in HSE06 and 0.8 in r²SCAN, and up to 1.1 and 1.7 too low (MgO), and seven faces' affinities 0.3 and 0.4 eV off on average, and up to 0.9 and 1.2; the surface energy is untested."}, "notes": ["The band edges are the crystal's own, and leave out the face's states in the gap.", "The cut breaks 6.6 Al–P (2.46 Å) and 3.3 Si–P (2.28 Å) bonds per nm², for the two new faces together.", "The slab is bare and stoichiometric. A learned potential (PET-OMat) chose its cut and starting positions, from which r²SCAN relaxed it, with its middle held. A reconstruction may have been missed."], "caution": "Some of these results are doubtful; see the notes after them.", "values": {"surface_energy_J_per_m2": 0.98, "ionisation_energy_eV": 5.55, "electron_affinity_eV": 5.03, "ionisation_energy_hse06_eV": 5.78, "electron_affinity_hse06_eV": 4.9, "gap_at_face_eV": 0.34, "empty_surface_states_below_conduction_bottom_eV": 0.18, "tensile_surface_stress_averaged_over_directions_N_per_m": 1.1, "outer_atoms_move_out_from_slab_middle_A": {"P": {"least": 0.14, "greatest": 0.26}}}, "structure": {"cell": {"a": 5.886, "b": 9.886, "c": 6.114}, "sites": [["Al", "4a", 0, 0, 0], ["Si", "4c", 0.0001, 0.25, 0.4378], ["P", "4c", 0.1136, 0.25, 0.0878], ["P", "8d", 0.1101, 0.0588, 0.6068]], "relaxed_in": "r²SCAN", "starting_structure": "a measured one from the Crystallography Open Database", "slab": {"atoms": 60, "thickness_A": 17.7, "surface_cell": {"a": 6.11, "b": 9.89, "gamma": 90.0}}}, "ground_state": {"method": "r²SCAN", "program": "dft", "energy_above_hull_meV_per_atom": 12, "magnetic_order": "none"}, "notes_on_the_results": {"notes": ["The surface stress isn't converged with thickness: a thinner slab gives 0.9 N/m.", "The remaining notes are on the crystal's structure and ground state.", "At its size, the gap in r²SCAN is typically 20 to 40% too narrow, by our tests, and can be under half the real one."]}, "run_times": {"this_property": ["The learned potential PET-OMat, first guess at the structure, which DFT may not use (20 atoms): 9 s on 4 vCPUs (AMD EPYC).", "The learned potential PET-OMat, screening and relaxations of candidate slabs, 3 runs (at most 128 atoms): from 2.2 min (1 face) to 7.0 min (12 faces) on 16 vCPUs (AMD EPYC), summing to 12 min.", "r²SCAN relaxation in a fixed cell, 2 runs (40 atoms, 12 k-points, cell with vacuum): 99 s (6 steps) and 4.9 min (5 steps) on 4 vCPUs.", "r²SCAN relaxation in a fixed cell, 5 runs (cell with vacuum): from 33 s (60 atoms, 12 k-points, 6 steps) to 5.8 min (120 atoms, 24 k-points, 8 steps) on 16 vCPUs (AMD EPYC), summing to 11 min.", "r²SCAN single point, 7 runs: from 12 s (20 atoms, 100 k-points) to 68 s (40 atoms, 15 k-points, cell with vacuum) on 4 vCPUs, summing to 4.0 min.", "r²SCAN single point, 12 runs: from 12 s (40 atoms, 60 k-points) to 5.3 min (120 atoms, 45 k-points, cell with vacuum) on 16 vCPUs (AMD EPYC), summing to 20 min.", "r²SCAN single point with band energies, 2 runs (60 atoms, 15 k-points, cell with vacuum): 45 s (bands at 14 k-points) and 48 s (bands at 18 k-points) on 16 vCPUs (AMD EPYC).", "r²SCAN single point with band energies (20 atoms, 75 k-points, bands at 1 k-point): 10 s on 4 vCPUs (AMD EPYC).", "HSE06 single point with band energies (20 atoms, 75 k-points, bands at 6 k-points): 34 s on 16 vCPUs (AMD EPYC).", "HSE06 single point, 2 runs (40 atoms, 6 k-points, cell with vacuum): 4.2 to 5.0 min each on 16 vCPUs (AMD EPYC).", "HSE06 single point, unfinished (80 atoms, 8 k-points, cell with vacuum): 5.3 h on 16 vCPUs (AMD EPYC).", "Together these used 99 vCPU-hours.", "These runs were for 4 cuts of its faces together."]}}